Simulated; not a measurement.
{"formula": "MgMn2RuC", "space_group": "P4/mmm", "property": "Mössbauer parameters", "of": {"nucleus": "99Ru"}, "method": {"name": "r²SCAN", "program": "dft", "known_error": "In our tests its isomer shifts missed 11 measured ones by 0.06 mm/s on average, of a range of 1.9."}, "notes": ["The parameters are for atoms at rest. Velocities are for the γ ray of 89.4 keV. The coupling is eQVzz, for the excited level's tabulated quadrupole moment Q of +231 mb (Stone, IAEA, INDC(NDS)-0833, 2021).", "The hyperfine field rests on the calculated magnetic order, leaves out its orbital and dipolar parts, which can be as large, and isn't given as a value. In our tests on two oxides, with parallel spins, it was 0.9 and 2.9 times the measured one.", "The isomer shift is against Ru metal, from the density at the nucleus by a straight line that is fitted to the measured shifts of 11 sites. Four of those are complex ions, which we calculated in salts of our own choice. We haven't compared this nucleus's calculated couplings with measured ones.", "The gradients are those of the magnetic state, whose order, uneven filling of the orbitals or slight distortion can give a site a gradient or an asymmetry that the structure's symmetry forbids.", "The remaining notes are on the crystal's structure and ground state.", "r²SCAN can give a metal moments that are too large, or that the real one lacks, and can choose the wrong order.", "r²SCAN's large moments on Mn made several metals' volumes over 5% too large in our tests."], "values": {"sites": {"Ru": {"isomer_shift_mm_per_s": -0.3, "quadrupole_coupling_mm_per_s": -0.91, "Vzz_1e21_V_per_m2": -11.8, "asymmetry": 0, "Vzz_axis": "along c (towards a neighbouring C)", "contact_hyperfine_field_T": null}}}, "structure": {"cell": {"a": 4.04, "c": 4.029}, "sites": [["Mg", "1a", 0, 0, 0], ["Mn", "2e", 0, 0.5, 0.5], ["Ru", "1c", 0.5, 0.5, 0], ["C", "1d", 0.5, 0.5, 0.5]], "relaxed_in": "r²SCAN", "starting_structure": "a calculated one from the Alexandria database"}, "ground_state": {"method": "r²SCAN", "program": "dft", "energy_above_hull_meV_per_atom": 0, "magnetic_order": "antiferromagnetic"}, "notes_on_the_results": {"notes": ["At Ru the calculation gives a contact hyperfine field of zero.", "By Löwdin's projections, Ru's d orbitals hold 7.54 electrons, and dxy + dx²−y² − (dxz + dyz)/2 − dz² is +0.56, with z along the axis of Vzz. These counts move charge from anions to cations, so they compare only between sites with like neighbours, and to about 0.03 electron. A positive imbalance makes Vzz more positive, but uneven p orbitals, which aren't counted, often outweigh it."]}, "run_times": {"this_property": ["r²SCAN single point with electric field gradients, 2 runs (10 atoms, spin-polarised): 11 s (1,440 k-points) and 29 s (2,800 k-points) on 16 vCPUs.", "r²SCAN single point (10 atoms, 648 k-points, spin-polarised): 55 s on 4 vCPUs (Intel Xeon).", "Together these used 14 vCPU-minutes."]}}